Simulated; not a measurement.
{"molecule": "LaCl3(py)", "what": "How trichloro(pyridine)lanthanum ionises, takes up an electron and breaks into ions, in the gas", "formula": "C5H5Cl3LaN", "ligands": {"py": "pyridine"}, "about": "Each species is calculated as one molecule in vacuum, in its lowest form found. Molecules are chosen to fill series, and some have never been made.", "series": ["The ions of MCl3(py), in the gas", "The ions of LaCl3L (L neutral), in the gas", "Ions by the loss of Cl from MCl3(py), in the gas", "Ions by the loss of Cl from LaCl3L (L neutral), in the gas", "Ions by the loss of py from MCl3(py), in the gas", "Ions by the loss of L from LaCl3L (L neutral), in the gas"], "method": {"program": "PySCF 2.15.1, with density fitting. Our own code converges most of its orbitals, by direct minimisation, moves the atoms, and does some of its sums in a faster order.", "structures": "Relaxed in ωB97X-D3(BJ) and def2-TZVP (def2-SVP on C and H past 12 atoms), with core potentials beyond Kr, and with diffuse s and p functions for an anion. Differences of its forces gave the harmonic vibrations. Hirshfeld's charges and spins rest on spherical, spin-restricted Hartree–Fock atoms in their ground configurations, with fractional fillings.", "search": "A neutral's shapes, conformers and spins were searched with the learned potential OrbMol-v2, and then with DFT. Each ion was relaxed in its likely spins, first in def2-SVP, from the neutral's structure, from forms that the potential proposed and, with up to 8 atoms, from stretched and bent ones. It's the lowest form that any start reached, even if its bonds changed. Other isomers weren't searched for, and may lie lower.", "energies": "Differences of single points on those structures, with all electrons and scalar relativity (X2C), in x2c-TZVPPall with diffuse s, p and d functions (on H, x2c-TZVPall with a diffuse s). Each electronic state is the lowest found in ωB97X-D3(BJ), and the other methods start from it. Open shells are unrestricted, and so is a singlet where that was found to lower it. The main method is ωB97M-V, whose VV10 term is added after convergence, and B2GP-PLYP is a double hybrid. Each species has the spin that is lowest in ωB97M-V, unless all three other functionals put another lower. PBE0, and r²SCAN more so, tend to spread a hole or an extra electron too widely, which makes such ions too stable. An anion counts only if it holds its electron, in ωB97M-V and at its own structure, since the energy of one that doesn't depends on the basis.", "shared_terms": "Every method's value includes the same spin–orbit shift, from two-component X2C with Boettger's screening, in a split-valence basis, with 30% exact and 70% non-collinear Slater exchange, whose spin part is scaled where a transition metal's spin would otherwise change. In tests that scaling itself lowered a state by up to 0.14 eV (2% of an ionisation energy), and which states had it isn't recorded. The shift can also miss much of a degenerate level's lowering, which matters most in small radicals of heavy metals. Adiabatic values and thresholds are for 0 K, with the same unscaled zero-point energies. Vertical ones have none. An affinity is positive where the anion lies below the neutral.", "neutrals_whose_search_was_refined_in_PBE0-D3(BJ)_in_dft": ["LaCl3(py)", "LaCl3", "pyridine"]}, "checks_against_measurements": ["On 24 measured vertical ionisation energies of transition metals' compounds (d⁰ and d¹⁰ halides and oxides, metallocenes and two carbonyls), ωB97M-V is off by a mean of 0.22 eV (2.3%), which passes the limit of 5% that was set beforehand, as do its trends. It had no case like this one, so this counts as unchecked.", "On 23 measured adiabatic ionisation energies of transition metals' compounds (small oxides, carbonyls, Cp compounds and three monofluorides), ωB97M-V is off by a mean of 0.22 eV (2.9%), which passes the limit of 5% that was set beforehand, as do its trends. It had no case like this one, so this counts as unchecked.", "On 36 measured adiabatic electron affinities of transition metals' compounds (mostly oxides and carbonyls, with only two halides), ωB97M-V is off by a mean of 0.20 eV (9.8%), which passes the limit of 12% that was set beforehand, as do its trends. It had no case like this one, so this counts as unchecked.", "On 14 measured vertical detachment energies (two thirds of them of metal halides' closed-shell anions), ωB97M-V is off by a mean of 0.13 eV (2.7%), but that is too few to judge. It gave no value for 1 more. Its mean signed error is -2.0%, and its largest is 0.22 eV. Its differences between related molecules are 17% off, and 5 of the 5 that are clearly not zero have the right sign. The other methods' mean errors are PBE0-D3(BJ) 11.1% on 14, r²SCAN-D4 15.0% on 14, B2GP-PLYP-D3(BJ) 5.4% on 14, CCSD(T) 1.2% on 14.", "On 16 measured thresholds of dissociative ionisation (of halomethanes, three hydrides and three carbonyls), ωB97M-V is off by a mean of 0.25 eV (2.1%), which passes the limit of 3% that was set beforehand, as do its trends. It had no case like this one, so this counts as unchecked.", "Vertical affinities and the other thresholds have no check of their own."], "check_of_the_search": "120 of these molecules, of up to 25 atoms, were drawn at random and calculated again from other starts, with twice the search. Of 63 main-group ones, 59 kept their ionisation energies and adiabatic affinity within 0.05 eV (about 0.5% of an ionisation energy), and in 1 a value changed by over 0.2 eV or only one search found the ion. Of 57 with a transition metal, 54 kept their ionisation energies and adiabatic affinity within 0.05 eV (about 0.5% of an ionisation energy), and in none a value changed by over 0.2 eV or only one search found the ion.", "check_in_a_second_code": "Psi4 1.11 repeated ωB97M-V's single points for 56 small molecules drawn at random, from its own first guess and with no search for the electronic state. Of 99 adiabatic ionisation energies and affinities, 88 agree within 0.02 eV (about 0.2% of an ionisation energy, or 1% of an affinity), and 9 differ by over 0.1 eV. In 8 of those Psi4's total energies are the higher, as they would be if it stopped in a higher state. The median difference is 0.3 meV. ", "ionisation": {"vertical_ionisation_energy": {"eV": {"ωB97M-V": 10.53, "PBE0-D3(BJ)": 9.88, "r²SCAN-D4": 9.51, "B2GP-PLYP-D3(BJ)": 10.51}, "agreement": "They agree on its sign, and span 1.02 eV (10% of ωB97M-V's).", "of_which_eV": {"spin–orbit": -0.02}}, "adiabatic_ionisation_energy": {"eV": {"ωB97M-V": 9.4, "PBE0-D3(BJ)": 9.19, "r²SCAN-D4": 9.16, "B2GP-PLYP-D3(BJ)": 9.38}, "agreement": "They agree on its sign, and span 0.24 eV (3% of ωB97M-V's).", "of_which_eV": {"zero-point": 0.0, "spin–orbit": 0.0}}, "the_ion's_relaxation_from_the_neutral's_structure_in_ωB97M-V_eV": -1.15, "the_orbital_that_is_emptied_in_ωB97M-V": {"percent_on": {"Cl 3p": 96}, "rms_radius_Å": 2.7, "without_that_electron_it_is_a": "doublet"}}, "attachment": {"vertical_electron_affinity": {"eV": {"ωB97M-V": 0.8, "PBE0-D3(BJ)": 0.96, "r²SCAN-D4": 1.03, "B2GP-PLYP-D3(BJ)": 0.74}, "agreement": "They agree on its sign, and span 0.29 eV (36% of ωB97M-V's).", "of_which_eV": {"spin–orbit": 0.0}}, "adiabatic_electron_affinity": {"eV": {"ωB97M-V": 1.43, "PBE0-D3(BJ)": 1.52, "r²SCAN-D4": 1.59, "B2GP-PLYP-D3(BJ)": 1.34}, "agreement": "They agree on its sign, and span 0.25 eV (17% of ωB97M-V's).", "of_which_eV": {"zero-point": 0.13, "spin–orbit": 0.0}}, "anion's_vertical_detachment_energy": {"eV": {"ωB97M-V": 1.83, "PBE0-D3(BJ)": 1.91, "r²SCAN-D4": 1.93, "B2GP-PLYP-D3(BJ)": 1.7}, "agreement": "They agree on its sign, and span 0.23 eV (13% of ωB97M-V's).", "of_which_eV": {"spin–orbit": 0.0}}, "the_ion's_relaxation_from_the_neutral's_structure_in_ωB97M-V_eV": -0.5, "the_extra_electron's_orbital_in_the_relaxed_anion_in_ωB97M-V": {"percent_on": {"C 2p": 71, "N 2p": 22}, "rms_radius_Å": 2.1, "without_that_electron_it_is_a": "singlet"}}, "breaking": {"a_threshold_is": "The least energy that an electron has to bring, for two parts at rest in their lowest forms. An ion can appear later than that, since no barrier or rate of breaking is calculated, and attachment happens only at the molecule's resonances, which aren't calculated either. A negative threshold means that the step gives out energy. To break a bond into neutrals or an ion pair, an electron usually has to excite the molecule first, which can take several eV more than the energy given. Only the breaks that are listed were calculated, and another, such as one within a ligand or the loss of H2 or HX, may need less.", "breaks": [{"parts": [{"species": "LaCl2(py)", "name": "dichloro(pyridine)lanthanum", "spins": {"LaCl2(py)": "doublet", "LaCl2(py)⁺": "singlet", "LaCl2(py)⁻": "singlet"}, "in_ωB97M-V_eV": {"adiabatic ionisation energy, to LaCl2(py)⁺ (rearranged)": 5.38, "adiabatic electron affinity": 1.88}, "notes": ["LaCl2(py) has 5 further La–C contacts at a bonding distance (2.77, 2.78, 2.86, 2.87 Å).", "LaCl2(py)⁺ has 3 stretched or broken La–C bonds (4.73, 4.75, 5.29 Å).", "In the search's def2-SVP, the lowest form with the neutral's bonds is a singlet 0.6 eV higher, which may not be a minimum."]}, {"species": "Cl", "name": "chlorine atom", "spins": {"Cl": "doublet", "Cl⁺": "triplet", "Cl⁻": "singlet"}, "in_ωB97M-V_eV": {"adiabatic ionisation energy": 12.99, "adiabatic electron affinity": 3.59}}], "thresholds": [{"bond dissociation energy at 0 K": "LaCl3(py) → LaCl2(py) + Cl", "eV": {"ωB97M-V": 5.05, "PBE0-D3(BJ)": 5.0, "r²SCAN-D4": 4.99, "B2GP-PLYP-D3(BJ)": 5.1}, "agreement": "They agree on its sign, and span 0.11 eV (2% of ωB97M-V's).", "of_which_eV": {"zero-point": -0.1, "spin–orbit": -0.04}}, {"dissociative ionisation": "e⁻ + LaCl3(py) → LaCl2(py)⁺ (rearranged) + Cl + 2 e⁻", "eV": {"ωB97M-V": 10.44, "PBE0-D3(BJ)": 10.35, "r²SCAN-D4": 10.37, "B2GP-PLYP-D3(BJ)": 10.45}, "agreement": "They agree on its sign, and span 0.10 eV (1% of ωB97M-V's).", "of_which_eV": {"zero-point": -0.02, "spin–orbit": -0.05}, "dissociation_energy_of_LaCl3(py)⁺_into_these_in_ωB97M-V_eV": 1.04}, {"dissociative ionisation": "e⁻ + LaCl3(py) → LaCl2(py) + Cl⁺ + 2 e⁻", "eV": {"ωB97M-V": 18.04, "PBE0-D3(BJ)": 17.98, "r²SCAN-D4": 18.02, "B2GP-PLYP-D3(BJ)": 17.98}, "agreement": "They agree on its sign, and span 0.06 eV (0% of ωB97M-V's).", "of_which_eV": {"zero-point": -0.1, "spin–orbit": -0.01}, "dissociation_energy_of_LaCl3(py)⁺_into_these_in_ωB97M-V_eV": 8.64}, {"dissociative attachment": "e⁻ + LaCl3(py) → LaCl2(py)⁻ + Cl", "eV": {"ωB97M-V": 3.17, "PBE0-D3(BJ)": 3.2, "r²SCAN-D4": 3.22, "B2GP-PLYP-D3(BJ)": 3.21}, "agreement": "They agree on its sign, and span 0.05 eV (2% of ωB97M-V's).", "of_which_eV": {"zero-point": -0.15, "spin–orbit": -0.05}, "dissociation_energy_of_LaCl3(py)⁻_into_these_in_ωB97M-V_eV": 4.6}, {"dissociative attachment": "e⁻ + LaCl3(py) → LaCl2(py) + Cl⁻", "eV": {"ωB97M-V": 1.47, "PBE0-D3(BJ)": 1.48, "r²SCAN-D4": 1.42, "B2GP-PLYP-D3(BJ)": 1.59}, "agreement": "They agree on its sign, and span 0.17 eV (12% of ωB97M-V's).", "of_which_eV": {"zero-point": -0.1, "spin–orbit": 0.0}, "dissociation_energy_of_LaCl3(py)⁻_into_these_in_ωB97M-V_eV": 2.9}, {"ion pair": "e⁻ + LaCl3(py) → LaCl2(py)⁺ (rearranged) + Cl⁻ + e⁻", "eV": {"ωB97M-V": 6.85, "PBE0-D3(BJ)": 6.83, "r²SCAN-D4": 6.8, "B2GP-PLYP-D3(BJ)": 6.94}, "agreement": "They agree on its sign, and span 0.14 eV (2% of ωB97M-V's).", "of_which_eV": {"zero-point": -0.02, "spin–orbit": -0.01}}]}, {"parts": [{"species": "LaCl3", "name": "lanthanum trichloride", "spins": {"LaCl3": "singlet", "LaCl3⁺": "doublet", "LaCl3⁻": "doublet"}, "in_ωB97M-V_eV": {"adiabatic ionisation energy": 10.12, "adiabatic electron affinity": 1.35}}, {"species": "pyridine", "name": "pyridine", "spins": {"pyridine": "singlet", "pyridine⁺": "doublet"}, "in_ωB97M-V_eV": {"adiabatic ionisation energy": 9.12}, "notes": ["No form of pyridine⁻ was found that holds its electron and lies less than 1 eV above pyridine, in ωB97X-D3(BJ) and without zero-point energy."]}], "thresholds": [{"bond dissociation energy at 0 K": "LaCl3(py) → LaCl3 + pyridine", "eV": {"ωB97M-V": 1.38, "PBE0-D3(BJ)": 1.37, "r²SCAN-D4": 1.34, "B2GP-PLYP-D3(BJ)": 1.52}, "agreement": "They agree on its sign, and span 0.18 eV (13% of ωB97M-V's).", "of_which_eV": {"zero-point": -0.05, "spin–orbit": 0.0}}, {"dissociative ionisation": "e⁻ + LaCl3(py) → LaCl3⁺ + pyridine + 2 e⁻", "eV": {"ωB97M-V": 11.5, "PBE0-D3(BJ)": 11.32, "r²SCAN-D4": 11.21, "B2GP-PLYP-D3(BJ)": 11.63}, "agreement": "They agree on its sign, and span 0.42 eV (4% of ωB97M-V's).", "of_which_eV": {"zero-point": -0.05, "spin–orbit": -0.01}, "dissociation_energy_of_LaCl3(py)⁺_into_these_in_ωB97M-V_eV": 2.1}, {"dissociative ionisation": "e⁻ + LaCl3(py) → LaCl3 + pyridine⁺ + 2 e⁻", "eV": {"ωB97M-V": 10.5, "PBE0-D3(BJ)": 10.32, "r²SCAN-D4": 10.16, "B2GP-PLYP-D3(BJ)": 10.64}, "agreement": "They agree on its sign, and span 0.48 eV (5% of ωB97M-V's).", "of_which_eV": {"zero-point": -0.11, "spin–orbit": 0.0}, "dissociation_energy_of_LaCl3(py)⁺_into_these_in_ωB97M-V_eV": 1.1}, {"dissociative attachment": "e⁻ + LaCl3(py) → LaCl3⁻ + pyridine", "eV": {"ωB97M-V": 0.03, "PBE0-D3(BJ)": -0.08, "r²SCAN-D4": -0.15, "B2GP-PLYP-D3(BJ)": 0.05}, "agreement": "They leave its sign open, as one is within 0.05 eV of zero, and span 0.20 eV.", "of_which_eV": {"zero-point": -0.06, "spin–orbit": 0.02}, "dissociation_energy_of_LaCl3(py)⁻_into_these_in_ωB97M-V_eV": 1.46}, {"ion pair": "e⁻ + LaCl3(py) → LaCl3⁻ + pyridine⁺ + e⁻", "eV": {"ωB97M-V": 9.15, "PBE0-D3(BJ)": 8.86, "r²SCAN-D4": 8.67, "B2GP-PLYP-D3(BJ)": 9.18}, "agreement": "They agree on its sign, and span 0.51 eV (6% of ωB97M-V's).", "of_which_eV": {"zero-point": -0.12, "spin–orbit": 0.02}}]}], "notes": ["In ωB97M-V the lowest dissociative ionisation here is e⁻ + LaCl3(py) → LaCl2(py)⁺ (rearranged) + Cl + 2 e⁻, at 10.44 eV. Another is lower in PBE0-D3(BJ) and r²SCAN-D4.", "Of the thresholds given, the lowest whose ion keeps its own bonds is e⁻ + LaCl3(py) → LaCl3 + pyridine⁺ + 2 e⁻, at 10.50 eV.", "In ωB97M-V the lowest dissociative attachment here is e⁻ + LaCl3(py) → LaCl3⁻ + pyridine, at 0.03 eV. It's the lowest in the other methods too."]}, "structures": [{"species": "LaCl3(py)", "spin": "singlet", "in_ωB97X-D3(BJ)": {"parts": [{"part": "La", "count": 1, "Hirshfeld_charge_e": 0.75}, {"part": "Cl", "count": 2, "distances_Å": {"La–Cl": 2.629}, "Hirshfeld_charge_e": -0.36}, {"part": "Cl", "count": 1, "distances_Å": {"La–Cl": 2.617}, "Hirshfeld_charge_e": -0.35}, {"part": "py", "count": 1, "distances_Å": {"La–N": 2.584}, "Hirshfeld_charge_e": 0.31}], "angles_degrees": {"Cl–La–Cl": [117, 123], "Cl–La–N": [92, 93, 102]}, "zero_point_energy_eV": 2.564, "atoms_Å": "La 0.000 0.000 0.000; Cl 0.560 -1.125 -2.309; Cl 0.380 -1.450 2.145; Cl -1.562 2.105 0.222; C 2.144 2.663 0.554; C 3.286 3.457 0.594; C 4.453 2.978 -0.001; C 4.438 1.727 -0.617; C 3.254 0.997 -0.612; N 2.134 1.456 -0.033; H 1.199 2.996 0.994; H 3.253 4.433 1.082; H 5.368 3.577 0.013; H 5.328 1.317 -1.100; H 3.185 0.017 -1.095"}}, {"species": "LaCl3(py)⁺", "spin": "doublet", "⟨S²⟩_in_ωB97M-V": 0.76, "starts_relaxed": {"by the learned potential": 20, "by DFT": 3}, "in_ωB97X-D3(BJ)": {"parts": [{"part": "La", "count": 1, "Hirshfeld_charge_e": 0.96, "Hirshfeld_spin": 0.01}, {"part": "Cl", "count": 1, "distances_Å": {"La–Cl": 2.549}, "Hirshfeld_charge_e": -0.27, "Hirshfeld_spin": 0.0}, {"part": "Cl", "count": 2, "distances_Å": {"La–Cl": 2.713}, "Hirshfeld_charge_e": -0.05, "Hirshfeld_spin": 0.5}, {"part": "py", "count": 1, "distances_Å": {"La–N": 2.533}, "Hirshfeld_charge_e": 0.42, "Hirshfeld_spin": 0.0}], "angles_degrees": {"Cl–La–Cl": [58, 126, 127], "Cl–La–N": [107, 116]}, "zero_point_energy_eV": 2.564, "atoms_Å": "La 0.000 0.000 0.000; Cl 0.462 -1.752 -1.792; Cl -1.332 -0.412 2.327; Cl -2.367 1.207 0.553; C 2.153 2.511 0.988; C 3.288 3.306 1.063; C 4.362 3.019 0.216; C 4.262 1.947 -0.674; C 3.091 1.200 -0.686; N 2.055 1.477 0.131; H 1.288 2.705 1.633; H 3.329 4.135 1.772; H 5.270 3.626 0.250; H 5.079 1.691 -1.352; H 2.970 0.350 -1.367"}}, {"species": "LaCl3(py)⁻", "spin": "doublet", "⟨S²⟩_in_ωB97M-V": 0.77, "starts_relaxed": {"by the learned potential": 20, "by DFT": 2}, "in_ωB97X-D3(BJ)": {"parts": [{"part": "La", "count": 1, "Hirshfeld_charge_e": 0.69, "Hirshfeld_spin": 0.05}, {"part": "Cl", "count": 3, "distances_Å": {"La–Cl": 2.672}, "Hirshfeld_charge_e": -0.4, "Hirshfeld_spin": 0.0}, {"part": "py", "count": 1, "distances_Å": {"La–N": 2.403}, "Hirshfeld_charge_e": -0.48, "Hirshfeld_spin": 0.94}], "angles_degrees": {"Cl–La–Cl": [110, 111, 114], "Cl–La–N": [105, 107, 109]}, "zero_point_energy_eV": 2.439, "atoms_Å": "La 0.000 0.000 0.000; Cl 0.201 -1.165 -2.397; Cl 0.104 -1.845 1.929; Cl -2.156 1.549 0.287; C 1.785 2.723 0.853; C 2.847 3.576 1.006; C 4.139 3.228 0.511; C 4.240 1.964 -0.142; C 3.143 1.152 -0.266; N 1.879 1.482 0.223; H 0.789 2.991 1.222; H 2.682 4.533 1.512; H 4.998 3.893 0.619; H 5.194 1.623 -0.558; H 3.215 0.184 -0.777"}}], "run_times": ["ωB97X-D3(BJ) relaxations of a neutral species, with its vibrations, and its single points in four functionals and with spin–orbit coupling, and its ions at that structure, its Hartree–Fock orbitals and its dipole in small fields, in PySCF (15 atoms): 1,504 s on 16 vCPUs (AMD EPYC).", "search over the ions' shapes, conformers and spins, with the learned potential OrbMol-v2, 4 runs (4 to 15 atoms): 17 to 94 s each on 4 vCPUs (AMD EPYC).", "ωB97X-D3(BJ) relaxations of a cation, with its vibrations, and its single points in four functionals and with spin–orbit coupling, in PySCF (15 atoms): 1,297 s on 16 vCPUs (Intel Xeon).", "ωB97X-D3(BJ) relaxations of an anion, with its vibrations, and its single points in four functionals and with spin–orbit coupling, in PySCF (15 atoms): 1,352 s on 16 vCPUs (AMD EPYC).", "search over shapes, conformers and spins, with the learned potential OrbMol-v2 (14 atoms): 61 s on 4 vCPUs (AMD EPYC).", "ωB97X-D3(BJ) relaxations of a neutral species, with its vibrations, and its single points in four functionals and with spin–orbit coupling, and its ions at that structure, its Hartree–Fock orbitals and its dipole in small fields, in PySCF (14 atoms): 1,926 s on 8 vCPUs (AMD EPYC).", "ωB97X-D3(BJ) relaxations of a cation, with its vibrations, and its single points in four functionals and with spin–orbit coupling, in PySCF (14 atoms): 1,117 s on 8 vCPUs (AMD EPYC).", "ωB97X-D3(BJ) relaxations of an anion, with its vibrations, and its single points in four functionals and with spin–orbit coupling, in PySCF (14 atoms): 1,566 s on 8 vCPUs (Intel Xeon).", "ωB97X-D3(BJ) relaxations of a neutral species, with its vibrations, and its single points in four functionals and with spin–orbit coupling, and its ions at that structure, its Hartree–Fock orbitals and its dipole in small fields, in PySCF, 3 runs (1 to 11 atoms): 20 to 590 s each on 4 vCPUs (AMD EPYC, Intel Xeon).", "ωB97X-D3(BJ) relaxations of a cation, with its vibrations, and its single points in four functionals and with spin–orbit coupling, in PySCF, 3 runs (1 to 11 atoms): 14 to 1,861 s each on 4 vCPUs (AMD EPYC, Intel Xeon).", "ωB97X-D3(BJ) relaxations of an anion, with its vibrations, and its single points in four functionals and with spin–orbit coupling, in PySCF, 2 runs (1 to 4 atoms): 13 to 550 s each on 4 vCPUs (AMD EPYC).", "ωB97X-D3(BJ) relaxations of an anion, in PySCF (11 atoms): 216 s on 4 vCPUs (AMD EPYC)."]}